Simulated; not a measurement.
{"formula": "MgTaNiIr", "space_group": "F-43m", "property": "magnetic ground state among collinear orders", "method": {"name": "r²SCAN", "program": "dft", "known_error": "On insulators without a U in our tests, it told rightly whether a magnet has a net moment or is an antiferromagnet in 124 of 135, missed measured ordered moments by 0.4 μB on average, and gave an order to 9 of 22 that really have none. Its competing phases and elements may have used any of our builds. Put on one zero, their energies agreed within 0.13 meV per atom in nine of ten, but about one magnetic run in fifty ended in another state."}, "notes": ["The moments are spins alone, and a site's is that within a sphere whose radius is about 0.4 of its atom's shortest bond.", "The values with spin–orbit coupling rest on a further run, with no atom moved and the spins started along c. All the others leave it out."], "caution": "Some of these results are doubtful; see the notes after them.", "values": {"magnetic_order": "antiferromagnetic", "kind_of_order_is_decided_in_this_method": true, "net_moment_μB_per_formula_unit": 0.0, "site_moments_μB": {"Ta": [0.04, -0.04], "Ni": [0.73, -0.73]}, "with_spin_orbit": {"sizes_of_spin_moments_μB": {"Ni": 0.73}}, "without_it_on_the_same_k_points": {"sizes_of_spin_moments_μB": {"Ni": 0.73}}, "list_of_orders": [{"order": "the ground state's order (spins opposed in half of the Ni–Ni pairs at 4.37 Å)", "energy_meV_per_magnetic_atom": -60}, {"order": "no moments", "energy_meV_per_magnetic_atom": 0}]}, "structure": {"cell": {"a": 6.184}, "sites": [["Mg", "4a", 0, 0, 0], ["Ta", "4b", 0.5, 0.5, 0.5], ["Ni", "4c", 0.25, 0.25, 0.25], ["Ir", "4d", 0.75, 0.75, 0.75]], "relaxed_in": "r²SCAN", "starting_structure": "a calculated one from the Alexandria database"}, "ground_state": {"method": "r²SCAN", "program": "dft", "energy_above_hull_meV_per_atom": 39}, "notes_on_the_results": {"notes": ["By their coarse meshes of k-points, the list's energies can be several meV off.", "Spins are opposed in half of the Ni–Ni pairs at 4.37 Å and in all at 6.18 Å. The spins form alternating (111) layers, 3.6 Å apart.", "This is the lowest state found from nine collinear starts. The list's distances and energies, per Ni, are from rougher runs with fewer k-points, on the structure relaxed from parallel spins. With the two compared states relaxed and with the full k-points, this state lies 61 meV per Ni below the state without moments.", "Calculated moments can open a gap as narrow as this crystal's in one that is really a metal, as r²SCAN's do in TaSe₂, though a real gap may also be wider."]}}